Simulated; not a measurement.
{"formula": "LaNbAsO", "space_group": "P4/nmm", "property": "electric field gradients and quadrupole couplings", "method": {"name": "r²SCAN", "program": "dft", "known_error": "In our tests on 74 crystals, none a known magnet or with a U, 83 quadrupole couplings lay typically 10% from the measured ones, but small ones can be far off, and in four salts with nearly degenerate d orbitals Fe's Mössbauer splittings were mostly 1.6 to 3 times too large."}, "notes": ["The gradients are for atoms at rest. Vzz is the tensor's principal value of largest size. A coupling is the size of eQVzz/h, for the isotope's tabulated quadrupole moment Q (Stone, IAEA, INDC(NDS)-0833, 2021).", "The gradients are those of the magnetic state, whose order, uneven filling of the orbitals or slight distortion can give a site a gradient or an asymmetry that the structure's symmetry forbids. Where it makes a site's atoms differ, the largest is given. An NQR line leaves out the hyperfine field of that order, which would split it."], "caution": "Some of these results are doubtful; see the notes after them.", "values": {"sites": {"La": {"Vzz_1e21_V_per_m2": 2.85, "asymmetry": 0.0, "isotope": "139La", "quadrupole_coupling_size_MHz": 14.2, "highest_NQR_line_MHz": 3.05}, "Nb": {"Vzz_1e21_V_per_m2": 4.48, "asymmetry": 0.0, "isotope": "93Nb", "quadrupole_coupling_size_MHz": 34.7, "highest_NQR_line_MHz": 5.78}, "As": {"Vzz_1e21_V_per_m2": -2.1, "asymmetry": 0.0, "Vzz_axis": "along c", "isotope": "75As", "quadrupole_coupling_size_MHz": 15.8, "highest_NQR_line_MHz": 7.89}, "O": {"Vzz_1e21_V_per_m2": 1.03, "asymmetry": 0.0, "isotope": "17O", "quadrupole_coupling_size_MHz": 0.635, "highest_NQR_line_MHz": 0.19}}}, "structure": {"origin_choice": 2, "cell": {"a": 4.059, "c": 9.536}, "sites": [["La", "2c", 0.25, 0.25, 0.371], ["Nb", "2a", 0.75, 0.25, 0], ["As", "2c", 0.25, 0.25, 0.8172], ["O", "2b", 0.75, 0.25, 0.5]], "relaxed_in": "r²SCAN", "starting_structure": "a calculated one from the Open Quantum Materials Database"}, "ground_state": {"method": "r²SCAN", "program": "dft", "energy_above_hull_meV_per_atom": 2, "magnetic_order": "antiferromagnetic", "kind_of_order_is_decided_in_this_method": false}, "notes_on_the_results": {"notes": ["At As, a coarser mesh of k-points changes the gradient by 6%.", "By Löwdin's projections, As's p orbital along the axis of Vzz holds 1.28 electrons, and the two across it 1.27 each on average. These counts move charge from anions to cations, so they compare only between sites with like neighbours, and to about 0.03 electron. In our tests an imbalance of under 0.2 electron followed the gradient poorly.", "At La, Nb and O, a coarser mesh of k-points may change the gradient by up to a quarter, or by 0.04 × 10²¹ V/m² where it is small.", "The remaining notes are on the crystal's structure and ground state.", "The magnetic order is undecided, since the lowest states are too close to rank with confidence. DFT often gives a metal weak moments that the real one lacks, so this one's may not be real."]}, "run_times": {"this_property": ["r²SCAN single point with electric field gradients, 2 runs (16 atoms, spin-polarised): 26 s (288 k-points) and 33 s (676 k-points) on 16 vCPUs (AMD EPYC).", "r²SCAN single point (16 atoms, 288 k-points, spin-polarised): 31 s on 16 vCPUs (AMD EPYC).", "Together these used 24 vCPU-minutes."]}}